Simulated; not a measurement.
{"formula": "YF3", "space_group": "Pnma", "property": "relaxed structure and ground state", "method": {"name": "LDA", "program": "dft", "in_general": "The crystal is relaxed with density functional theory in a plane-wave PAW code, using LDA, the local density approximation, with spin. DFT starts from a learned potential's guess (PET-MAD or PET-OMat) where that lies near the starting structure, and from the starting structure too where the guess goes far. A few collinear magnetic orders are tried wherever a moment survives, and the relaxation keeps the starting symmetry unless such an order lowers it. All this is at 0 K, for perfectly ordered crystals, without zero-point energy, spin–orbit coupling, a Hubbard U or long-range dispersion forces.", "caveats": ["Its PAW files were made for PBE, and in tests two programs' LDA formation energies typically differed by 0.01 eV per atom, and by 0.02 in oxides."]}, "values": {"volume_Å3_per_atom": 11.33, "density_g_per_cm3": 5.35, "formation_energy_eV_per_atom": -4.438, "band_gap_eV": 8.08, "least_direct_gap_eV": 8.08, "magnetic_order": "none"}, "structure": {"cell": {"a": 6.303, "b": 6.746, "c": 4.262}, "sites": [["Y", "4c", 0.1303, 0.25, 0.0653], ["F", "4c", 0.4791, 0.25, 0.9171], ["F", "8d", 0.166, 0.5631, 0.8849]], "relaxed_in": "LDA", "starting_structure": "a measured one from the Crystallography Open Database", "before_relaxation": {"space_group": "Pnma", "cell": {"a": 6.353, "b": 6.85, "c": 4.393}, "sites": [["Y", "4c", 0.134, 0.25, 0.059], ["F", "4c", 0.472, 0.25, 0.899], ["F", "8d", 0.165, 0.56, 0.863]]}}, "measured": ["Measured at an unlisted temperature: a = 6.353 Å, b = 6.850 Å and c = 4.393 Å (Zalkin and Templeton, Journal of the American Chemical Society 75, 2453, 1953; COD 4124705). The relaxed volume is 5.2% smaller. In the measured cell, the relaxed fractional coordinates put every atom within 0.10 Å of its measured place."], "notes_on_the_results": {"notes": ["Relaxed YF₃: space group Pnma, 16 atoms in the primitive cell, 11.33 Å³ per atom, 5.35 g/cm³", "Neighbours: Y has 9 F at 2.26 to 2.40 Å. F1 has 3 Y (1 at 2.27, 1 at 2.29 and 1 at 2.40 Å). F2 has 3 Y at 2.26 Å. The shortest Y–Y distance is 3.52 Å.", "Formation energy: −4.438 eV per atom, from hcp Y (space group P6_3/mmc) and F₂ molecules.", "Magnetism: no moments survive from a start with parallel spins.", "Band gap (LDA): 8.08 eV, direct, at a point near k = (0, 0, 0.48). The valence bands are as high at a point near k = (0.2, 0, 0.41), to within 0.01 eV. Here k is in the reciprocal axes of the conventional cell."]}, "run_times": {"this_calculation": ["LDA single point, 2 runs (16 atoms): 11 s (210 k-points) and 12 s (54 k-points, spin-polarised) on 4 vCPUs (Intel Xeon).", "LDA relaxation (16 atoms, 54 k-points, 5 steps): 12 s on 4 vCPUs (Intel Xeon).", "LDA single point with band energies, 4 runs (16 atoms, 54 k-points): from 6 s (bands at 10 k-points) to 17 s (bands at 89 k-points) on 4 vCPUs (Intel Xeon), summing to 45 s.", "Together these used 5.3 vCPU-minutes."]}}